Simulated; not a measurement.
{"formula": "CuSnP", "space_group": "P-6m2", "property": "orbital make-up of the electronic states", "method": {"name": "r²SCAN, with Löwdin's projections of the states", "program": "our DFT code", "known_error": "In our tests on 61 crystals, our DFT code and VASP agreed within 0.05 eV on a centre and 1 point on a share nine times in ten, but another choice of orbitals often changes a share by 10 to 60% of itself, and typically moves a centre by 0.1 eV, or by 0.3 for an early metal's d and 0.7 for a metal's p."}, "notes": ["Our DFT code projects the states on free atoms' orbitals, made orthogonal by Löwdin's method, and our own script averages over energy, so counts and shares are approximate.", "A shell's centre is the mean energy of the middle 80% of its filled states, over all its element's atoms, and its marks are the means around their 10% and 90% points. Its count includes its share of the bonds, so a formally empty shell has one too.", "Energies are from the Fermi level, and states are counted down to −12 eV, or −17 for Sn 5s, Sn 5p and P 3p. A shell may have gaps between its marks, so its centre is a mean and needn't be a level. Weight in a distant band can pull a mark far out, and the centre too.", "Densities of states are of both spins, and are converged to about 5%, except beside narrow peaks and in dips. Those at the Fermi level are averaged over about 0.1 eV, so beside a steep edge they take in its tail.", "The rest of the states lies in shells that aren't named, such as most elements' outer s, or in no orbital, as between the atoms. Most metals' empty p shells aren't projected on, so their neighbours' counts and shares take in part of that weight.", "These states are calculated without spin–orbit coupling, which would split Sn 5p.", "The remaining notes are on the crystal's structure and ground state.", "r²SCAN puts grey tin, the reference for Sn, about 0.1 eV per atom too far below white tin, the metal (against the real difference in Mehl et al., arXiv:2010.07168). So a metal's formation energy can be about 0.1 eV too high for each Sn atom, as our fit to measured intermetallics also finds, with a wide scatter. That changes its energy above the hull only where elemental Sn is a competing phase."], "values": {"filled_shells": {"Cu 3d": {"electrons_per_atom": 9.7, "centre_eV": -3.54, "lower_mark_eV": -4.9, "upper_mark_eV": -2.2}, "Sn 5s": {"electrons_per_atom": 1.9, "centre_eV": -6.11, "lower_mark_eV": -9.3, "upper_mark_eV": -1.4}, "Sn 5p": {"electrons_per_atom": 2.0, "centre_eV": null, "lower_mark_eV": null, "upper_mark_eV": -1.0}, "P 3p": {"electrons_per_atom": 3.9, "centre_eV": -3.66, "lower_mark_eV": -7.2, "upper_mark_eV": -0.7}}, "states_at_the_fermi_level_per_eV_per_atom": 0.23, "mean_states_per_eV_per_atom_in_ranges_from_the_fermi_level": {"−1.5 to 0 eV": 0.44, "−0.3 to 0 eV": 0.25, "0 to 0.3 eV": 0.21, "0 to 1.5 eV": 0.3}, "shares_at_the_fermi_level_percent": {"P 3p": 44, "Sn 5p": 24, "Cu 3d": 15, "Sn 5s": 8, "the rest": 9}, "states_at_the_fermi_level_per_eV_per_atom_of_its_element": {"Cu 3d": 0.1, "Sn 5s": 0.053, "Sn 5p": 0.16, "P 3p": 0.3}}, "structure": {"cell": {"a": 3.939, "c": 4.226}, "sites": [["Cu", "1a", 0, 0, 0], ["Sn", "1d", "1/3", "2/3", 0.5], ["P", "1e", "2/3", "1/3", 0]], "relaxed_in": "r²SCAN", "starting_structure": "a calculated one from the Alexandria database"}, "ground_state": {"method": "r²SCAN", "program": "our DFT code", "energy_above_hull_meV_per_atom": 181, "magnetic_order": "none"}, "notes_on_the_results": {"notes": ["Part of Sn 5p lies far down, among the s bands, which pull its lower mark down to −10.3 eV, and can pull its centre too, which comes out at −4.04 eV, so neither is given as a value.", "Within 1.5 eV of the Fermi level the density of states, per eV and atom and averaged over about 0.1 eV, is highest (0.55) at −1.10 eV. Within 1.5 eV of the Fermi level it is lowest (0.17) at +0.45 eV."]}, "run_times": {"this_property": ["Our DFT code, r²SCAN single point with density of states (3 atoms, 900 k-points, 5,776-point k-mesh for the density of states): 18 s on 4 vCPUs (AMD EPYC)."]}}